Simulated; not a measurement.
{"formula": "Cu0.125Ag0.875GaS2", "space_group": "I-42d", "property": "random alloy", "of": {"alloy": "Cu1-xAgxGaS2", "x": 0.875}, "method": {"name": "r²SCAN on a special quasirandom cell of 128 atoms, at 0 K and without the entropy of mixing; the gap is HSE06's without spin–orbit coupling, self-consistent on one k-point, plus what a dense mesh adds in the end members, and with degenerate band edges averaged", "program": "The DFT code, and icet 4.0 for the arrangement", "known_error": "In our tests on 14 alloys of tetrahedral semiconductors, the gap (with spin–orbit coupling, where that was calculated) was on average 0.2 eV narrower than the measured one (mostly at low temperature); and six alloys' interaction parameters lay on average 0.03 eV from those fitted to phase diagrams, usually above."}, "notes": ["In our tests two codes' mixing energies differed by up to 1.3 meV per atom, which here would be 0.05 eV in the interaction parameter.", "The cell holds only 4 Cu atoms, so it is a rough stand-in for a random alloy, above all for the bowing.", "The distances are means over each shared site's 4 nearest atoms.", "The formation energy is relative to fcc Ag, fcc Cu, α-Ga and orthorhombic S₈."], "structure": {"cell": {"a": 5.687, "c": 10.452}, "sites": [[{"Cu": 0.125, "Ag": 0.875}, "4a", 0, 0, 0], ["Ga", "4b", 0, 0, 0.5], ["S", "8d", 0.2844, 0.25, 0.125]], "relaxed_in": "r²SCAN", "starting_structure": "one between the relaxed CuGaS2 and AgGaS2, both begun in the structure of CuGaS2, which is a measured one from the Crystallography Open Database"}, "values": {"band_gap_eV": 2.15, "band_gap_with_spin_orbit_eV": 2.14, "gap_type": "direct", "valence_top_at": "Γ", "conduction_bottom_at": "Γ", "bowing_at_this_x_eV": 0.76, "end_members_gaps_in_this_structure_eV": {"CuGaS2": 2.15, "AgGaS2": 2.25}, "mixing_energy_meV_per_atom": 5.9, "interaction_parameter_eV_per_shared_site": 0.216, "formation_energy_eV_per_atom": -0.638, "density_g_per_cm3": 4.64, "volume_Å3_per_atom": 21.13, "volume_above_vegards_law_percent": -0.1, "mean_nearest_neighbour_distances_Å": {"Cu–S": 2.35, "Ag–S": 2.55}}, "ground_state": {"method": "r²SCAN", "program": "dft", "energy_above_hull_meV_per_atom": 6}, "notes_on_the_results": {"notes": ["The structure is the supercell's average, in CuGaS2's symmetry, and the atoms lie up to 0.21 Å from its sites. A learned potential took the relaxation's first steps, and DFT finished it."]}, "run_times": {"this_property": ["r²SCAN single point, 2 runs (8 atoms): 7 s (75 k-points, spin-polarised) and 12 s (245 k-points) on 4 vCPUs.", "r²SCAN relaxation (8 atoms, 75 k-points, 4 steps): 6 s on 4 vCPUs (AMD EPYC 9R45).", "r²SCAN single point with band energies, 2 runs (8 atoms, 75 k-points): 4 s (bands at 3 k-points) and 11 s (bands at 61 k-points) on 4 vCPUs (AMD EPYC).", "The learned potential PET-MAD, first guess at the structure, which DFT may not use (8 atoms): 11 s on 4 vCPUs (AMD EPYC).", "r²SCAN single point, 5 runs (8 atoms): from 7 s (75 k-points, spin-polarised) to 10 s (128 k-points) on 4 vCPUs (AMD EPYC), summing to 40 s.", "r²SCAN relaxation, 2 runs (8 atoms, 75 k-points, 5 steps): 9 s each on 4 vCPUs (AMD EPYC).", "r²SCAN relaxation (128 atoms, 2×2×2 k-mesh, 4 steps): 2.6 min on 16 vCPUs (AMD EPYC).", "r²SCAN single point with band energies, 4 runs (8 atoms): from 4 s (16 k-points, bands at 2 k-points) to 10 s (75 k-points, bands at 38 k-points) on 4 vCPUs (AMD EPYC), summing to 26 s.", "r²SCAN single point with band energies (128 atoms, 1 k-point, bands at 1 k-point): 37 s on 16 vCPUs (AMD EPYC).", "The learned potential PET-MAD, relaxations of the shaken end members, with the choice of their supercell (128 atoms): 79 s on 4 vCPUs (Intel Xeon).", "HSE06 single point with band energies, 4 runs (8 atoms, bands at 2 k-points): from 14 s (16 k-points) to 20 s (5×5×5 k-mesh) on 16 vCPUs (AMD EPYC), summing to 68 s.", "icet and the learned potential PET-MAD, search for a special quasirandom structure, and its relaxation to start DFT from (128 atoms): 1.7 min on 4 vCPUs (Intel Xeon).", "r²SCAN+SOC single point with band energies, 2 runs (8 atoms, 16 k-points, bands at 2 k-points): 9 to 10 s each on 4 vCPUs (AMD EPYC).", "HSE06 single point with unfolded bands (128 atoms, 1 k-point, bands at 1 k-point): 27 min on 32 vCPUs (AMD EPYC).", "Together these used 16 vCPU-hours.", "Its runs, timed or not, include those on its pure end members."]}}